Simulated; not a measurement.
{"material": "amorphous SiO₂/largely crystalline HfO₂ with an oxide layer of 75% Y and 25% Sc", "family": "dipole layers between amorphous silica and largely crystalline hafnia", "design": {"dopant": "Y", "codopant": "Sc", "share": 25}, "added_cations_1e14_per_cm2": {"Sc": 1.81, "Y": 5.44}, "method": "Learned potentials made this structure. NEP89 quenched the two films, and PET-MAD relaxed them, and then, with every mass set to 25 u, melted the middle of the stack at 5000 K, held it at 3200 K for 4.5 ps, cooled it to 1400 K in 9 ps and then to 100 K, and relaxed it. r²SCAN at 500 eV (PAW, Γ point, dipole correction) then relaxed it for up to 12 steps, towards 0.12 eV/Å. Atoms tagged 0 stayed where the potentials put them, and those tagged 2 moved as one body. The undoped stacks' and crystalline oxides' values were calculated beforehand in the DFT code, with the same PAW files. A threshold shift is the vacuum step of a blank, which is the same stack with a layer of HfO₂, less this stack's.", "check_against_measurements": "This method missed its check: for six elements, differences between mean shifts were 0.32 V off, where 0.25 was allowed and predicting no change gives 0.44. That supports a large change's direction, and not its size. The other quantities are unchecked. Measured with Sc alone, in other stacks: −0.05 V for a whole film of its oxide, with fixed charge taken out (Adachi et al., ECS Transactions 11(4), 157, 2007). Measured with Y alone, in other stacks: −0.14 V for 0.1 nm of its oxide, and −0.22 V for 0.7 nm (Zheng et al., IEEE Transactions on Electron Devices, 2022).", "limits": "There is no silicon channel, gate metal or fixed charge, and the layer was put at the interface by hand. The potentials have no explicit long-range electrostatics. PET-MAD's energies favour large dipoles more than r²SCAN's do, so it probably exaggerates differences between layers. The slab's free faces can set its gap. The melt's height is fixed by an assumed volume for each oxide, which the added thickness mostly repeats.", "note": "This is one small glass. Its step scatters from glass to glass by 0.6 to 1.2 V, depending on the layer, so only the mean of many is a prediction. A state's shares are as the DFT code divides it among the atoms, and another division would give other shares.", "zero_of_the_shifts": "The blank only adds HfO₂ to HfO₂, which should shift nothing, yet its vacuum step lies 0.26 ± 0.05 V from that of the stack with no layer, for an unknown cause. So the zero of these shifts is unsure by about that much, and those from the blank were mostly more negative than the measured ones.", "threshold_shift_of_all_cells_V": {"mean": -0.371, "standard_error": 0.071, "cells": 128, "mean_from_the_stack_with_no_layer": -0.106}, "r2SCAN": {"vacuum_step_hafnia_less_silica_eV": -1.437, "slab_gap_eV": 3.904, "highest_filled_state_shares": {"O": 0.95, "Si": 0.0, "Hf": 0.04, "Y": 0.01, "Sc": 0.0}, "lowest_empty_state_shares": {"O": 0.45, "Si": 0.0, "Hf": 0.39, "Y": 0.16, "Sc": 0.0}, "threshold_shift_V": 0.663, "largest_force_left_eV_per_angstrom": 0.193, "dopants": {"Sc": {"effective_coordination_number": 4.33, "oxygen_bond_angstrom": 2.014, "share_of_its_oxygens_on_Si": 0.67, "share_of_its_oxygens_on_Hf": 0.56}, "Y": {"effective_coordination_number": 4.8, "oxygen_bond_angstrom": 2.254, "share_of_its_oxygens_on_Si": 0.67, "share_of_its_oxygens_on_Hf": 0.52}}, "Si_O_Si_bridges": 36, "oxygens_on_one_Si": 24, "O_O_bonds": 0}, "structure_from_the_learned_potentials": {"cell_angstrom": [10.5, 10.5, 29.0], "elements": "O O O O O O Si O O O O Si O Si O O O O O O Si Si O O O Si O O Si Si O O Si O O O Si Si O O O Si O Si O Si O O O O O Si Si Si O O Si Si O Si O Si O Si O O O Si O O O Si O O O Hf O O O Hf Hf Hf O O O Hf Hf O O O O O O O O O O O Hf O O Hf O Hf O Hf O O Hf Hf O O Hf O O Hf Hf Hf O O O O O Hf Hf Hf O O O O O O Hf O O O Hf Hf O O Hf Hf O O Y Y O Y O O O Sc O Y O O Y O O Sc O Y O O", "tags": "10001101011011010100010001101011110100110100101110011000110110110010001012112222121121221212222111111221211221212112211222212111121221121112221211111111111111111111", "positions_angstrom": [[0.896, 3.918, 9.867], [0.661, 9.747, 8.18], [6.392, 0.08, 5.915], [7.056, 6.276, 7.805], [8.031, 6.512, 12.375], [8.587, 5.984, 9.781], [3.548, 4.322, 8.427], [3.915, 10.365, 15.317], [1.014, 5.761, 5.557], [6.385, 8.315, 13.346], [10.323, 0.466, 14.71], [2.032, 4.522, 5.856], [5.376, 6.283, 11.924], [7.178, 9.71, 9.846], [0.21, 8.219, 6.062], [8.979, 2.594, 9.614], [8.786, 9.761, 6.905], [6.534, 4.406, 9.594], [6.623, 9.384, 8.329], [3.448, 2.837, 9.074], [7.683, 5.137, 8.736], [5.883, 9.604, 12.438], [4.848, 4.446, 7.458], [6.923, 8.059, 5.98], [3.56, 4.6, 5.204], [9.104, 6.061, 11.279], [9.674, 4.585, 11.611], [0.083, 6.417, 7.968], [1.83, 9.587, 9.337], [8.781, 2.547, 7.929], [8.657, 9.046, 10.242], [10.089, 8.397, 15.049], [6.236, 9.035, 18.092], [6.681, 0.429, 12.783], [0.452, 0.403, 5.802], [2.623, 1.563, 13.478], [10.4, 6.648, 6.358], [6.131, 1.59, 6.482], [3.553, 5.3, 9.717], [6.349, 5.874, 14.355], [1.228, 3.154, 5.407], [10.143, 3.309, 10.588], [7.602, 1.926, 7.042], [0.953, 1.858, 6.368], [2.46, 8.126, 9.756], [5.069, 4.354, 5.851], [10.318, 7.229, 11.144], [6.056, 9.086, 10.888], [0.807, 9.774, 10.635], [2.431, 1.623, 6.978], [10.278, 2.245, 7.422], [3.371, 9.511, 14.119], [10.017, 8.908, 11.122], [3.51, 1.493, 8.17], [5.62, 2.829, 5.53], [5.017, 1.381, 7.636], [2.053, 5.486, 14.483], [6.55, 6.727, 12.991], [8.871, 6.285, 5.872], [3.439, 2.887, 13.817], [9.811, 9.386, 12.651], [7.275, 6.494, 6.213], [8.818, 10.416, 16.958], [0.161, 9.531, 14.059], [2.263, 4.556, 7.468], [8.531, 4.134, 7.797], [7.32, 0.758, 10.189], [10.399, 9.663, 6.734], [6.222, 5.468, 5.458], [3.064, 0.186, 8.979], [6.837, 8.42, 16.647], [7.186, 9.444, 6.794], [1.769, 9.404, 13.72], [3.998, 10.233, 23.784], [3.82, 6.459, 20.157], [8.798, 1.723, 15.889], [9.235, 2.586, 21.782], [7.495, 7.793, 23.738], [7.5, 10.236, 23.786], [5.746, 3.834, 23.366], [5.773, 2.382, 19.558], [7.497, 1.175, 22.261], [0.631, 6.308, 20.142], [7.612, 1.372, 20.076], [3.996, 2.54, 23.733], [9.443, 3.034, 19.689], [4.001, 6.42, 22.26], [9.248, 0.056, 21.972], [2.164, 5.03, 17.796], [3.995, 4.983, 23.792], [7.497, 6.489, 20.049], [2.241, 2.58, 21.781], [0.501, 4.98, 23.796], [9.243, 7.834, 21.78], [5.75, 0.057, 21.969], [0.097, 1.031, 20.001], [7.417, 9.291, 19.144], [6.865, 4.017, 19.625], [2.195, 4.952, 19.704], [9.078, 2.029, 18.051], [0.619, 5.606, 15.234], [5.75, 9.085, 23.358], [5.743, 2.583, 21.778], [3.761, 3.951, 17.113], [7.496, 4.985, 23.796], [8.98, 0.07, 18.992], [3.802, 7.945, 14.313], [0.491, 2.538, 23.736], [9.245, 3.835, 23.37], [5.649, 5.665, 19.356], [5.749, 5.304, 21.976], [4.025, 1.218, 20.157], [7.498, 6.423, 22.266], [6.795, 1.544, 15.615], [4.221, 9.674, 12.629], [2.251, 9.082, 23.359], [0.501, 6.417, 22.263], [2.177, 1.425, 19.274], [5.204, 7.848, 18.549], [2.257, 7.829, 21.774], [7.49, 2.542, 23.739], [4.005, 7.791, 23.732], [9.249, 5.308, 21.984], [9.332, 6.724, 19.271], [3.997, 1.171, 22.258], [9.889, 4.666, 16.54], [0.036, 2.894, 15.838], [5.361, 10.374, 17.969], [0.985, 3.332, 19.702], [0.506, 7.788, 23.73], [4.32, 2.915, 15.242], [2.249, 5.302, 21.973], [9.248, 9.086, 23.364], [4.122, 4.029, 19.457], [2.116, 3.887, 14.025], [0.499, 10.229, 23.789], [8.93, 8.435, 16.619], [7.956, 1.752, 11.878], [5.273, 5.406, 17.412], [2.246, 0.054, 21.97], [0.496, 1.17, 22.263], [2.247, 3.834, 23.366], [8.574, 2.225, 13.83], [5.75, 7.832, 21.774], [5.069, 6.966, 15.835], [1.332, 6.025, 9.512], [9.564, 4.722, 18.641], [3.467, 7.472, 11.972], [9.799, 8.612, 18.526], [6.908, 3.368, 12.074], [3.362, 5.527, 15.494], [5.325, 4.342, 11.103], [8.189, 3.919, 15.905], [6.625, 3.456, 14.375], [4.458, 3.519, 12.751], [2.177, 6.251, 13.044], [0.541, 2.295, 13.734], [9.034, 6.55, 17.208], [10.124, 2.099, 11.685], [5.022, 1.112, 16.396], [2.238, 9.995, 18.938], [3.608, 8.818, 19.884], [2.764, 2.202, 17.599], [5.366, 2.658, 17.661]]}, "structure_after_r2SCAN": {"cell_angstrom": [10.5, 10.5, 29.0], "elements": "O O O O O O Si O O O O Si O Si O O O O O O Si Si O O O Si O O Si Si O O Si O O O Si Si O O O Si O Si O Si O O O O O Si Si Si O O Si Si O Si O Si O Si O O O Si O O O Si O O O Hf O O O Hf Hf Hf O O O Hf Hf O O O O O O O O O O O Hf O O Hf O Hf O Hf O O Hf Hf O O Hf O O Hf Hf Hf O O O O O Hf Hf Hf O O O O O O Hf O O O Hf Hf O O Hf Hf O O Y Y O Y O O O Sc O Y O O Y O O Sc O Y O O", "tags": "10001101011011010100010001101011110100110100101110011000110110110010001012112222121121221212222111111221211221212112211222212111121221121112221211111111111111111111", "positions_angstrom": [[0.913, 3.795, 9.745], [0.661, 9.747, 8.18], [6.392, 0.08, 5.915], [7.056, 6.276, 7.805], [8.062, 6.427, 12.471], [8.49, 6.006, 9.834], [3.548, 4.322, 8.427], [3.928, 9.922, 15.152], [1.014, 5.761, 5.557], [6.347, 8.273, 13.259], [10.268, 0.269, 14.724], [2.032, 4.522, 5.856], [5.47, 6.173, 11.808], [7.198, 9.676, 9.809], [0.21, 8.219, 6.062], [8.942, 2.58, 9.602], [8.786, 9.761, 6.905], [6.546, 4.301, 9.495], [6.623, 9.384, 8.329], [3.448, 2.837, 9.074], [7.683, 5.137, 8.736], [5.835, 9.548, 12.335], [4.848, 4.446, 7.458], [6.923, 8.059, 5.98], [3.56, 4.6, 5.204], [9.092, 6.05, 11.303], [9.764, 4.594, 11.494], [0.083, 6.417, 7.968], [1.847, 9.564, 9.304], [8.781, 2.547, 7.929], [8.69, 9.037, 10.118], [9.895, 8.185, 14.788], [5.912, 8.92, 17.728], [6.583, 0.404, 12.671], [0.452, 0.403, 5.802], [2.591, 1.261, 13.34], [10.4, 6.648, 6.358], [6.131, 1.59, 6.482], [3.537, 5.333, 9.697], [6.207, 5.843, 14.31], [1.228, 3.154, 5.407], [10.167, 3.259, 10.523], [7.602, 1.926, 7.042], [0.953, 1.858, 6.368], [2.464, 8.085, 9.657], [5.069, 4.354, 5.851], [10.272, 7.237, 11.142], [6.088, 8.997, 10.814], [0.838, 9.728, 10.614], [2.431, 1.623, 6.978], [10.278, 2.245, 7.422], [3.265, 9.296, 13.858], [10.009, 8.904, 11.046], [3.51, 1.493, 8.17], [5.62, 2.829, 5.53], [5.017, 1.381, 7.636], [1.905, 5.281, 13.939], [6.527, 6.673, 12.96], [8.871, 6.285, 5.872], [3.358, 2.648, 13.424], [9.71, 9.463, 12.533], [7.275, 6.494, 6.213], [8.48, 10.182, 16.649], [0.049, 9.387, 13.952], [2.263, 4.556, 7.468], [8.531, 4.134, 7.797], [7.308, 0.725, 10.125], [10.399, 9.663, 6.734], [6.222, 5.468, 5.458], [3.064, 0.186, 8.979], [6.51, 8.256, 16.312], [7.186, 9.444, 6.794], [1.64, 9.244, 13.616], [3.536, 9.834, 23.301], [3.408, 6.125, 19.665], [8.709, 1.55, 15.681], [8.772, 2.187, 21.3], [7.032, 7.394, 23.256], [7.038, 9.836, 23.304], [5.283, 3.435, 22.884], [5.367, 1.737, 19.037], [7.034, 0.776, 21.779], [0.194, 6.06, 19.686], [7.187, 0.922, 19.663], [3.533, 2.141, 23.251], [8.847, 2.895, 19.299], [3.538, 6.021, 21.778], [8.785, -0.343, 21.49], [1.52, 4.743, 17.28], [3.532, 4.584, 23.309], [6.985, 6.055, 19.599], [1.778, 2.181, 21.298], [0.038, 4.581, 23.314], [8.78, 7.435, 21.298], [5.287, -0.342, 21.486], [-0.238, 0.644, 19.634], [7.093, 8.816, 18.816], [6.501, 3.444, 19.216], [1.699, 4.652, 19.225], [8.771, 1.759, 17.765], [0.431, 5.381, 14.625], [5.287, 8.686, 22.876], [5.281, 2.184, 21.296], [3.337, 3.711, 16.677], [7.033, 4.586, 23.313], [8.657, -0.244, 18.678], [3.641, 7.695, 13.877], [0.028, 2.139, 23.254], [8.782, 3.436, 22.888], [5.25, 5.054, 19.049], [5.286, 4.905, 21.494], [3.577, 0.788, 19.66], [7.035, 6.024, 21.784], [6.702, 1.512, 15.346], [4.164, 9.573, 12.428], [1.789, 8.683, 22.876], [0.039, 6.018, 21.781], [1.719, 1.185, 18.806], [4.541, 8.054, 17.907], [1.794, 7.43, 21.292], [7.027, 2.143, 23.256], [3.542, 7.392, 23.249], [8.786, 4.909, 21.501], [8.86, 6.526, 18.898], [3.535, 0.772, 21.776], [9.96, 4.57, 16.221], [-0.022, 2.727, 15.659], [5.514, 10.514, 17.668], [0.465, 3.072, 19.289], [0.043, 7.389, 23.248], [4.195, 2.791, 14.865], [1.786, 4.903, 21.491], [8.786, 8.688, 22.881], [3.545, 3.69, 19.002], [2.034, 3.663, 13.536], [0.036, 9.83, 23.307], [8.611, 8.23, 16.253], [7.92, 1.732, 11.784], [4.83, 5.204, 17.129], [1.783, -0.345, 21.488], [0.034, 0.771, 21.781], [1.784, 3.435, 22.884], [8.604, 2.048, 13.662], [5.288, 7.434, 21.292], [4.677, 6.903, 15.661], [1.244, 5.924, 9.564], [9.077, 4.559, 18.326], [3.56, 7.308, 11.59], [9.484, 8.381, 18.172], [6.924, 3.387, 12.052], [3.072, 5.338, 15.111], [5.359, 4.256, 10.996], [8.194, 3.771, 15.692], [6.612, 3.478, 14.305], [4.33, 3.178, 12.295], [2.13, 6.019, 12.497], [0.494, 2.031, 13.616], [8.874, 6.361, 16.81], [10.13, 2.046, 11.592], [4.932, 0.981, 15.915], [1.753, 9.78, 18.366], [2.955, 8.481, 19.386], [2.314, 2.009, 17.146], [4.924, 2.476, 17.257]]}, "run_times": ["melt and quench of 2 cells with the learned potential PET-MAD, 64 runs (164 atoms): 2,374 to 6,176 s each on 4 vCPUs (AMD EPYC, Intel Xeon).", "r²SCAN relaxation, 128 runs (164 atoms): 116 to 1,543 s each on 16 vCPUs (AMD EPYC, Intel Xeon).", "HSE06 single point, 4 runs (164 atoms): 417 to 856 s each on 16 vCPUs (AMD EPYC, Intel Xeon)."]}